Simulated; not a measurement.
{"formula": "Cu3VO4", "space_group": "I-42m", "property": "band gap under pressure", "method": {"name": "r²SCAN, from cells of slightly less and more volume with the shape and atoms relaxed, at 0 K", "program": "dft", "known_error": "In our tests of r²SCAN on nine mostly stiff crystals without moments, the gap's dE/d ln V was on average 1.0 eV from the measured one and its dE/dP 7 meV per GPa, though a soft crystal's error per GPa can be many times that."}, "notes": ["The remaining notes are on the crystal's structure and ground state.", "A real form can lie above another if it is made at high pressure or temperature. DFT can also misrank two forms, as r²SCAN puts rutile above anatase, and hcp Co above bcc.", "r²SCAN binds monovalent Cu in oxides too weakly against divalent Cu and the metal, by about 0.1 eV for each Cu atom in our test against measurement. So it makes Cu₂O unstable against CuO and Cu, though the real one is stable.", "r²SCAN puts Cu's and Ag's filled d levels too high, so such a compound's gap is typically 0.8 to 1.5 eV too narrow, and can close."], "caution": "Some of these results are doubtful; see the notes after them.", "values": {"gap_slope_with_pressure_meV_per_GPa": 10.9, "gap_slope_with_log_volume_eV": -1.46, "least_direct_gap_slope_with_log_volume_eV": -1.51, "hydrostatic_bulk_modulus_GPa": 134}, "structure": {"cell": {"a": 4.534, "c": 8.929}, "sites": [["Cu", "2a", 0, 0, 0], ["Cu", "4d", 0, 0.5, 0.25], ["V", "2b", 0, 0, 0.5], ["O", "8i", 0.2242, 0.2242, 0.3866]], "relaxed_in": "r²SCAN", "starting_structure": "a calculated one from the Materials Project"}, "ground_state": {"method": "r²SCAN", "program": "dft", "energy_above_hull_meV_per_atom": 53, "band_gap_eV": 0.43, "magnetic_order": "none"}, "notes_on_the_results": {"notes": ["With 2% less and more volume (steps of 0.02 in ln V), and the shape and atoms relaxed, the pressure changes by +2.81 and −2.53 GPa, which is a bulk modulus of 134 GPa. Each 1% of volume changes a by 0.31% and c by 0.38%.", "The r²SCAN gap changes by +30 meV when squeezed and by −29 meV when stretched, so dE/d ln V is −1.46 eV and dE/dP is 10.9 meV per GPa.", "The least direct gap changes by +31 meV when squeezed and by −30 meV when stretched, so its dE/d ln V is −1.51 eV and its dE/dP is 11.3 meV per GPa.", "Its elastic constants didn't settle whether the structure is mechanically stable, and these results are for it with its symmetry kept.", "The remaining notes are on the crystal's structure and ground state.", "Another structure of this formula, one built by analogy with a form of Ag₃VO₄, in space group C2/c, lies 24 meV per atom below the crystal."]}, "run_times": {"this_property": ["r²SCAN relaxation in a fixed cell, 5 runs (8 atoms, 432 k-points): from 17 s (1 step) to 48 s (4 steps) on 4 vCPUs (AMD EPYC), summing to 2.5 min.", "r²SCAN single point with band energies, 3 runs (8 atoms, 245 k-points): from 10 s (bands at 41 k-points) to 10 s (bands at 40 k-points) on 4 vCPUs (AMD EPYC), summing to 30 s.", "Together these used 12 vCPU-minutes."]}}